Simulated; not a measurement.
{"formula": "GaMoF6", "space_group": "R-3", "property": "orbital make-up of the electronic states", "method": {"name": "r²SCAN+U (U = 2.7 eV on Mo), with Löwdin's projections of the states", "program": "our DFT code", "known_error": "In our tests on eleven compounds of Cr to Ni, VASP's U, which acts on other orbitals than our DFT code's, gave the d states 1 to 9 points more of the valence edge, in one made the lowest empty state another band's, and moved the d states' centre up by up to 0.4 eV and the anion's p down by up to 0.6 in the five where those were compared, while another choice of orbitals often changes a share by 10 to 60% of itself."}, "notes": ["Our DFT code projects the states on free atoms' orbitals, made orthogonal by Löwdin's method, and our own script averages over energy, so counts and shares are approximate.", "A shell's centre is the mean energy of the middle 80% of its filled states, over all its element's atoms, and its marks are the means around their 10% and 90% points. Its count includes its share of the bonds, so a formally empty shell has one too.", "What a shell has below the lowest energy that is counted, as in the 2s bands of N, O and F, is left out, so its count can be short.", "Energies are from the valence-band top, and states are counted down to −12 eV, or −17 for Ga 4s. A shell may have gaps between its marks, so its centre is a mean and needn't be a level. Weight in a distant band can pull a mark far out, and the centre too.", "The U lowers the filled states of the shell that it acts on and raises the empty ones, so these figures depend on its size.", "The shares of the highest filled and the lowest empty state are means over any states that are degenerate with them. Those within 0.3 eV can differ, since a flatter band nearby can outweigh that state.", "The rest of the states lies in shells that aren't named, such as most elements' outer s, or in no orbital, as between the atoms. Most metals' empty p shells aren't projected on, so their neighbours' counts and shares take in part of that weight.", "The remaining notes are on the crystal's structure and ground state.", "The gap in r²SCAN+U may be too narrow, but a U on Mo or W can also open a gap in a crystal that is really a metal.", "r²SCAN+U can choose the wrong magnetic order, or give one to a crystal that really has none."], "caution": "The crystal's structure or ground state is in some doubt; see the notes after the results.", "structure": {"cell": {"a": 5.059, "c": 13.78}, "sites": [["Ga", "3a", 0, 0, 0], ["Mo", "3b", 0, 0, 0.5], ["F", "18f", 0.0181, 0.3748, 0.746]], "relaxed_in": "r²SCAN+U (U = 2.7 eV on Mo)", "starting_structure": "a calculated one, made by putting other elements into a structure from the Materials Project or the Crystallography Open Database and relaxing it with the learned potential PET-OMat"}, "values": {"filled_shells": {"Ga 4s": {"electrons_per_atom": 0.4, "centre_eV": -7.88, "lower_mark_eV": -8.1, "upper_mark_eV": -6.8}, "Ga 4p": {"electrons_per_atom": 0.5, "centre_eV": -5.86, "lower_mark_eV": -6.5, "upper_mark_eV": -3.7}, "Mo 4d": {"electrons_per_atom": 3.8, "centre_eV": -2.19, "lower_mark_eV": -6.0, "upper_mark_eV": -0.1}, "F 2p": {"electrons_per_atom": 5.6, "centre_eV": -4.27, "lower_mark_eV": -6.4, "upper_mark_eV": -3.2}}, "shares_within_0.3_eV_of_the_valence_band_top_percent": {"Mo 4d": 70, "F 2p": 27, "Ga 4p": 1, "the rest": 2}, "shares_within_0.3_eV_of_the_conduction_band_bottom_percent": {"Mo 4d": 60, "Ga 4s": 14, "F 2p": 11, "the rest": 14}, "shares_of_the_highest_filled_state_percent": {"Mo 4d": 66, "F 2p": 33, "the rest": 1}, "shares_of_the_lowest_empty_state_percent": {"Mo 4d": 61, "Ga 4s": 15, "F 2p": 10, "the rest": 14}, "other_spins_edge_below_the_valence_band_top_eV": 2.98, "other_spins_edge_above_the_conduction_band_bottom_eV": 0.3, "top_and_bottom_have_opposite_spins": false}, "ground_state": {"method": "r²SCAN+U", "program": "our DFT code", "energy_above_hull_meV_per_atom": 0, "magnetic_order": "ferromagnetic", "kind_of_order_is_decided_in_this_method": false}, "notes_on_the_results": {"notes": ["The remaining notes are on the crystal's structure and ground state.", "The magnetic order is undecided, since the lowest states are too close to rank with confidence.", "The gap depends on the order: in r²SCAN+U and on the same k-points, another state, with opposed spins and no net moment, has a gap that is 0.12 eV wider."]}, "run_times": {"this_property": ["Our DFT code, r²SCAN+U single point with density of states (8 atoms, 6×6×6 k-mesh, 13×13×13 k-mesh for the density of states, spin-polarised): 25 s on 16 vCPUs (AMD EPYC)."]}}